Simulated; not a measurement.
{"formula": "RbTlTcBr6", "space_group": "C2/c", "property": "refractive index and optical absorption", "method": {"name": "r²SCAN+rVV10 by independent particles, moved to HSE06's gap, without excitons, local fields, phonons or spin–orbit coupling", "program": "dft", "known_error": "We have no test on magnets, and in our tests on 54 other crystals with direct gaps over 1.2 eV, it missed the refractive index measured below the gap by 3% on average."}, "notes": ["In a magnet one shift for all transitions is crude, and those within an ion's own shell, which colour many such crystals, are missing. With Tl, spin–orbit coupling could lower the edge by anything from almost nothing to about 1.2 eV, and no value from this spectrum is corrected for that. If p, d or f levels of Tl form a band edge, spin–orbit coupling mixes them, which can brighten a weak or forbidden transition, though not one that parity forbids.", "Spin–orbit coupling, which is left out, may change the gap and this spectrum.", "The onsets share the error of HSE06's gap. In our one test on a magnet of a 4d or 5d metal HSE06's gap was about 2 eV wider than the measured one, and in 44 magnetic insulators of 3d metals it missed by 0.7 eV on average.", "The remaining notes are on the crystal's structure and ground state.", "Without a U, the gap in r²SCAN+rVV10 of a compound with moments on an open d shell can be several times too narrow.", "r²SCAN+rVV10 can choose the wrong magnetic order, or give one to a crystal that really has none."], "values": {"refractive_index_at_long_wavelengths": 2.08, "electronic_permittivity": 4.32, "refractive_index_at_589_nm": 2.32, "refractive_index_at_589_nm_by_polarisation": {"at 3° from c": 2.18, "nearly perpendicular to the bc plane": 2.36, "along b": 2.41}, "birefringence_at_long_wavelengths": 0.103, "birefringence_at_589_nm": 0.228, "abbe_number": null, "onset_of_direct_absorption_at_1_per_μm_eV": 2.48, "onset_above_band_gap_eV": 0.02, "onset_of_direct_absorption_at_10_per_μm_eV": 2.54, "direct_absorption_at_589_nm_per_μm": 0, "efficiency_of_an_ideal_solar_cell_0.5_μm_thick_by_direct_absorption_percent": 12.8}, "structure": {"cell": {"a": 7.505, "b": 14.271, "c": 12.023, "beta": 91.87}, "sites": [["Rb", "4a", 0, 0, 0], ["Tl", "4e", 0, 0.3509, 0.25], ["Tc", "4e", 0, 0.6761, 0.25], ["Br", "8f", 0.1157, 0.4493, 0.6241], ["Br", "8f", 0.1235, 0.2008, 0.6239], ["Br", "8f", 0.2113, 0.1779, 0.137]], "relaxed_in": "r²SCAN+rVV10", "starting_structure": "a calculated one from the Alexandria database"}, "ground_state": {"method": "r²SCAN+rVV10", "program": "dft", "energy_above_hull_meV_per_atom": 105, "magnetic_order": "antiferromagnetic"}, "notes_on_the_results": {"notes": ["Every transition is moved up by 0.76 eV, which makes the least direct gap 2.47 eV, as in HSE06. That is also its band gap, to within 0.02 eV.", "The transition across r²SCAN+rVV10's least direct gap is forbidden or nearly so: its Kane energy 2|p|²/m is under 0.01 eV. The first transition at that point whose mean Kane energy is 1 eV or more lies 2.13 eV higher. But absorption is strong just above that gap, so the transition across the least direct gap doesn't describe the edge.", "The polarisations' onsets lie close together: their spread, from where one reaches 1 per μm to where all do, is 0.02 eV.", "Up to 9 eV, the mean ε₂, smoothed by 0.1 eV, has peaks of 3.7 at 2.7 eV, 3.0 at 3.9 eV, 5.6 at 6.0 eV and 6.9 at 6.6 eV.", "The mean index rises by 0.8166 from 656 to 486 nm, for an Abbe number of 1.6, which doesn't count, since the crystal absorbs at or near those wavelengths.", "Sunlight (AM1.5G) offers 6.7 mA/cm² above the band gap of 2.46 eV, of which a film 500 nm thick on a mirror, with no reflection at its front, absorbs 6.4. With only the radiative loss of a perfect absorber with that gap, a film's efficiency would be 12.8%.", "The remaining notes are on the crystal's structure and ground state.", "The crystal's relaxation began in space group P-31c with 18 atoms in the primitive cell, and didn't keep that symmetry."]}, "run_times": {"this_property": ["HSE06 single point with band energies (36 atoms, 4 k-points, bands at 11 k-points, spin-polarised): 2.9 min on 32 vCPUs (Intel Xeon).", "r²SCAN+rVV10 single point with independent-particle optics (36 atoms, 48 k-points, 395 bands, k·p interpolation between the k-points, spin-polarised): 9.4 min on 16 vCPUs (Intel Xeon).", "r²SCAN+rVV10 single point with independent-particle optics (36 atoms, 48 k-points, 1 k-point for the optics, 93 empty bands, spin-polarised): 2.9 min on 16 vCPUs (Intel Xeon).", "Together these used 4.9 vCPU-hours."]}}